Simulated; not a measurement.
{"formula": "Co6Ge2B", "space_group": "Amm2", "property": "magnetic ground state among collinear orders", "method": {"name": "r²SCAN", "program": "dft", "known_error": "On metals of V to Ni other than oxides and halides in our tests, it told rightly whether a magnet has a net moment or is an antiferromagnet in 82 of 96, made strong magnets' net moments 14% too large on average, and gave moments to 13 of 22 that have no magnetic order. Its competing phases and elements may have used one too. Put on one zero, their energies agreed within 0.13 meV per atom in nine of ten, but about one magnetic run in fifty ended in another state."}, "notes": ["The moments are spins alone, and a site's is that within a sphere whose radius is about 0.4 of its atom's shortest bond.", "A label such as Co1 counts that element's sites, in the structure's order.", "r²SCAN puts the magnetic metals Cr, Fe and Co too low in energy beside many of their compounds, so one that has been made can seem unstable, most of all where that element is among its competing phases.", "r²SCAN can give a metal moments that are too large, or that the real one lacks, and can choose the wrong order."], "caution": "Some of these results are doubtful; see the notes after them.", "values": {"magnetic_order": "antiferromagnetic", "kind_of_order_is_decided_in_this_method": true, "net_moment_μB_per_formula_unit": 0.0, "site_moments_μB": {"Co1": [1.43, -1.43], "Co3": [1.25, -1.25], "Co2": [1.49, -1.49], "Co4": [1.27, -1.27], "B": [0.07, -0.07]}, "list_of_orders": [{"order": "the ground state's order (spins opposed in none of the Co–Co pairs at 2.53 Å and 1/3 at 2.76 Å)", "energy_meV_per_magnetic_atom": -3.0}, {"order": "parallel spins", "energy_meV_per_magnetic_atom": 0}, {"order": "parallel spins (1.3 μB on only 5/6 of the Co)", "energy_meV_per_magnetic_atom": 16.6}, {"order": "spins opposed in 1/3 of the Co–Co pairs at 2.53 Å and 1/3 at 2.76 Å", "energy_meV_per_magnetic_atom": 37}]}, "structure": {"cell": {"a": 2.784, "b": 11.089, "c": 6.23}, "sites": [["Co", "2a", 0, 0, 0], ["Co", "2b", 0.5, 0, 0.3575], ["Co", "4d", 0, 0.1171, 0.6361], ["Co", "4e", 0.5, 0.1836, 0.9554], ["Ge", "4d", 0, 0.1739, 0.2664], ["B", "2b", 0.5, 0, 0.7532]], "relaxed_in": "r²SCAN", "starting_structure": "a calculated one from the Open Quantum Materials Database"}, "ground_state": {"method": "r²SCAN", "program": "dft", "energy_above_hull_meV_per_atom": 84}, "notes_on_the_results": {"notes": ["By their coarse meshes of k-points, the list's energies can be several meV off.", "The crystal's relaxation began in space group P-62m with 9 atoms in the primitive cell, and didn't keep that symmetry.", "Spins are parallel out to 2.78 Å, and opposed in all of the Co3–Co4 pairs at 2.84 Å and in none of the Co2–Co4 pairs at 3.23 Å.", "This is the lowest state found from 16 collinear starts. The list's distances and energies, per Co, are from rougher runs with fewer k-points, on the structure relaxed from parallel spins. With the two compared states relaxed and with the full k-points, this state lies 10.6 meV per Co below parallel spins. The list leaves out further states, from +38 up."]}}